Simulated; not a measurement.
{"formula": "Hf5VFe4", "space_group": "P4/mmm", "property": "Bader charges", "method": {"name": "r²SCAN, with Bader's analysis of the density", "program": "our DFT code", "known_error": "In our tests on over 100 crystals, our DFT code's and VASP's mean charges of an element differed by 0.01 e in the median, and by about 0.3 e at most, in perchlorates, where our DFT code's match a calculation with all the electrons."}, "notes": ["Sites are numbered by element in the order of the structure's list, and are given only where an element's atoms differ by 0.05 e or more.", "A Bader charge is not an oxidation state: in a salt it's usually smaller, and in an alloy it also counts how the atoms share the space.", "Our own script averages the atoms' charges, and gives any maximum of the density on a bond between two like atoms of a non-metal or metalloid to those atoms.", "Electrons between the atoms, as in an electride, count as an atom's unless the density has a maximum there.", "The values leave out spin–orbit coupling.", "The remaining notes are on the crystal's structure and ground state.", "r²SCAN puts the magnetic metals Cr, Fe and Co too low in energy beside many of their compounds, so one that has been made can seem unstable, most of all where that element is among its competing phases.", "r²SCAN can give a metal moments that are too large, or that the real one lacks, and can choose the wrong order."], "values": {"mean_charges_e": {"Hf": 1.16, "V": -0.46, "Fe": -1.33}, "charges_of_unlike_sites_e": {"Hf1": 1.29, "Hf2": 1.27, "Hf3": 0.98, "Fe1": -1.3, "Fe2": -1.36}, "mean_basin_volumes_Å3": {"Hf": 14.7, "V": 17.4, "Fe": 17.5}}, "structure": {"cell": {"a": 3.18, "c": 15.897}, "sites": [["Hf", "1a", 0, 0, 0], ["Hf", "2g", 0, 0, 0.1943], ["Hf", "2g", 0, 0, 0.3885], ["V", "1d", 0.5, 0.5, 0.5], ["Fe", "2h", 0.5, 0.5, 0.0979], ["Fe", "2h", 0.5, 0.5, 0.2938]], "relaxed_in": "r²SCAN", "starting_structure": "a calculated one from the Alexandria database"}, "ground_state": {"method": "r²SCAN", "program": "our DFT code", "energy_above_hull_meV_per_atom": 51, "magnetic_order": "ferrimagnetic"}, "run_times": {"this_property": ["Our DFT code, r²SCAN single point with Bader charges (20 atoms, 256 k-points, spin-polarised): 2.9 min on 16 vCPUs (AMD EPYC)."]}}